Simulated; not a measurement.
{"formula": "KMnCrSe3", "space_group": "P2_1/m", "property": "orbital make-up of the electronic states", "method": {"name": "r²SCAN, with Löwdin's projections of the states", "program": "our DFT code", "known_error": "In our tests on 61 crystals, our DFT code and VASP agreed within 0.05 eV on a centre and 1 point on a share nine times in ten, but another choice of orbitals often changes a share by 10 to 60% of itself, and typically moves a centre by 0.1 eV, or by 0.3 for an early metal's d and 0.7 for a metal's p."}, "notes": ["Our DFT code projects the states on free atoms' orbitals, made orthogonal by Löwdin's method, and our own script averages over energy, so counts and shares are approximate.", "A shell's centre is the mean energy of the middle 80% of its filled states, over all its element's atoms, and its marks are the means around their 10% and 90% points. Its count includes its share of the bonds, so a formally empty shell has one too.", "Energies are from the valence-band top, and states are counted down to −12 eV, or −17 for K 3p, Cr 3d and Se 4p. A shell may have gaps between its marks, so its centre is a mean and needn't be a level. Weight in a distant band can pull a mark far out, and the centre too.", "The shares of the highest filled and the lowest empty state are means over any states that are degenerate with them. Those within 0.3 eV can differ, since a flatter band nearby can outweigh that state.", "The rest of the states lies in shells that aren't named, such as most elements' outer s, or in no orbital, as between the atoms. Most metals' empty p shells aren't projected on, so their neighbours' counts and shares take in part of that weight.", "These states are calculated without spin–orbit coupling, which would split Se 4p.", "The remaining notes are on the crystal's structure and ground state.", "r²SCAN can choose the wrong magnetic order, or give one to a crystal that really has none."], "caution": "The crystal's structure or ground state is in some doubt; see the notes after the results.", "structure": {"cell": {"a": 8.486, "b": 3.878, "c": 9.672, "beta": 111.62}, "sites": [["K", "2e", 0.2245, 0.25, 0.2435], ["Mn", "2e", 0.0794, 0.25, 0.6114], ["Cr", "2e", 0.6716, 0.25, 0.1411], ["Se", "2e", 0.1278, 0.25, 0.874], ["Se", "2e", 0.5281, 0.25, 0.8636], ["Se", "2e", 0.7685, 0.25, 0.4466]], "relaxed_in": "r²SCAN", "starting_structure": "a calculated one from the Alexandria database"}, "values": {"filled_shells": {"K 3p": {"electrons_per_atom": 6.0, "centre_eV": -14.22, "lower_mark_eV": -14.3, "upper_mark_eV": -14.0}, "Mn 3d": {"electrons_per_atom": 5.4, "centre_eV": -2.97, "lower_mark_eV": -4.4, "upper_mark_eV": -1.1}, "Cr 3d": {"electrons_per_atom": 4.7, "centre_eV": -2.14, "lower_mark_eV": -4.3, "upper_mark_eV": -1.1}, "Se 4p": {"electrons_per_atom": 4.8, "centre_eV": -2.79, "lower_mark_eV": -4.6, "upper_mark_eV": -0.9}}, "shares_within_0.3_eV_of_the_valence_band_top_percent": {"Se 4p": 72, "Mn 3d": 24, "Cr 3d": 2, "the rest": 3}, "shares_within_0.3_eV_of_the_conduction_band_bottom_percent": {"Cr 3d": 42, "Se 4p": 32, "Mn 3d": 15, "the rest": 11}, "shares_of_the_highest_filled_state_percent": {"Se 4p": 74, "Mn 3d": 24, "the rest": 2}, "shares_of_the_lowest_empty_state_percent": {"Cr 3d": 37, "Se 4p": 33, "Mn 3d": 18, "the rest": 12}}, "ground_state": {"method": "r²SCAN", "program": "our DFT code", "energy_above_hull_meV_per_atom": 21, "magnetic_order": "antiferromagnetic"}, "notes_on_the_results": {"notes": ["The highest energy at which K 3p holds most of the states is −14.09 eV, and the next band begins 0.10 eV above that.", "The remaining notes are on the crystal's structure and ground state.", "Without a U, the gap in r²SCAN of a compound with moments on an open d shell can be several times too narrow."]}, "run_times": {"this_property": ["Our DFT code, r²SCAN single point with density of states (24 atoms, 63 k-points, 336-point k-mesh for the density of states, spin-polarised): 5.3 min on 16 vCPUs (Intel Xeon)."]}}